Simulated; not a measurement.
{"series": "Exchange of hydroxide, oxide or water for C₅H₈O₂, to give Zr(IV) with n × acetylacetonate, at a net charge of +2", "what_changes": "the number of ligands, n", "about": "These values are gathered from the members' own records, and the series may have further members that aren't given here. A pair of members is compared in the methods that have both. The methods disagree on it if two put it in opposite orders, each by more than any stated margin, and it's otherwise too close to tell if one is within that margin. Signs are counted likewise. A percentage is null where the mean size is within the margin. Agreement between methods doesn't show that they're right.", "quantities": [{"quantity": "log₁₀ K of exchange, with 12 outer waters", "methods_and_checks": ["Single points in def2-TZVPD and SMD water, with any CCSD(T) in a local approximation (DLPNO) and near its basis limit, on B3LYP-D4's structures and vibrations of the lowest forms that a learned potential proposed, at 25 °C. Any CCSD(T) has ωB97M-V's outer waters. All methods share their arrangements, which scatter by about 6 kJ/mol a solute, so small differences between members may be chance. We found too few measured constants of this sort to check it. As a rough guide, this is the check of our binding constants. Against 553 binding constants that were measured, or follow from measured constants, ωB97M-V's values with 12 outer waters were 2.5 powers of ten off on average (50% of their mean size), with a mean error of +1.8."], "members": [{"member": "n = 1", "note": "[Zr(OH)₂(H₂O)₆]²⁺ + C₅H₈O₂ ⇌ [Zr(C₅H₇O₂)(OH)(H₂O)₄]²⁺ + 3 H₂O.", "ωB97M-V": 5.0, "PBE0-D3(BJ)": 10.7, "r²SCAN-D4": 8.6}, {"member": "n = 2", "note": "[Zr(C₅H₇O₂)(OH)(H₂O)₄]²⁺ + C₅H₈O₂ ⇌ [Zr(C₅H₇O₂)₂(H₂O)₄]²⁺ + H₂O.", "ωB97M-V": 7.1, "PBE0-D3(BJ)": 6.7, "r²SCAN-D4": 8.8}], "agreement": {"margin": 0.5, "all methods": {"on_each_member's_sign": {"agree": 2, "disagree": 0}, "on_each_pair's_order": {"agree": 0, "disagree": 1}}, "PBE0-D3(BJ) against ωB97M-V": {"on_each_member's_sign": {"agree": 2, "disagree": 0}, "on_each_pair's_order": {"agree": 0, "disagree": 1}, "mean_difference": 2.65, "mean_absolute_difference_as_percent_of_the_mean_size": 50.4, "mean_absolute_difference_in_changes_between_members_as_percent_of_their_mean_size": 290.5}, "r²SCAN-D4 against ωB97M-V": {"on_each_member's_sign": {"agree": 2, "disagree": 0}, "on_each_pair's_order": {"agree": 0, "disagree": 0, "too_close_to_tell": 1}, "mean_difference": 2.65, "mean_absolute_difference_as_percent_of_the_mean_size": 43.8, "mean_absolute_difference_in_changes_between_members_as_percent_of_their_mean_size": 90.5}}}, {"quantity": "log₁₀ K of exchange, with no outer waters", "methods_and_checks": ["Single points in def2-TZVPD and SMD water, with any CCSD(T) in a local approximation (DLPNO) and near its basis limit, on B3LYP-D4's structures and vibrations of the lowest forms that a learned potential proposed, at 25 °C. Each species' form was chosen by ωB97M-V, allowing for outer waters, and so needn't be its lowest without them, or in another method. We found too few measured constants of this sort to check it. As a rough guide, this is the check of our binding constants. Against 553 binding constants that were measured, or follow from measured constants, ωB97M-V's values with no outer waters were 9.3 powers of ten off on average (185% of their mean size), with a mean error of +9.3."], "members": [{"member": "n = 1", "note": "[Zr(OH)₂(H₂O)₆]²⁺ + C₅H₈O₂ ⇌ [Zr(C₅H₇O₂)(OH)(H₂O)₄]²⁺ + 3 H₂O.", "ωB97M-V": 8.5, "PBE0-D3(BJ)": 11.6, "r²SCAN-D4": 10.3, "LC-ωPBE-D3(BJ)": 9.0}, {"member": "n = 2", "note": "[Zr(C₅H₇O₂)(OH)(H₂O)₄]²⁺ + C₅H₈O₂ ⇌ [Zr(C₅H₇O₂)₂(H₂O)₄]²⁺ + H₂O.", "ωB97M-V": 5.6, "PBE0-D3(BJ)": 6.4, "r²SCAN-D4": 8.1, "LC-ωPBE-D3(BJ)": 3.9}], "agreement": {"margin": 0.5, "all methods": {"on_each_member's_sign": {"agree": 2, "disagree": 0}, "on_each_pair's_order": {"agree": 1, "disagree": 0}}, "PBE0-D3(BJ) against ωB97M-V": {"on_each_member's_sign": {"agree": 2, "disagree": 0}, "on_each_pair's_order": {"agree": 1, "disagree": 0}, "mean_difference": 1.95, "mean_absolute_difference_as_percent_of_the_mean_size": 27.7, "mean_absolute_difference_in_changes_between_members_as_percent_of_their_mean_size": 79.3}, "r²SCAN-D4 against ωB97M-V": {"on_each_member's_sign": {"agree": 2, "disagree": 0}, "on_each_pair's_order": {"agree": 1, "disagree": 0}, "mean_difference": 2.15, "mean_absolute_difference_as_percent_of_the_mean_size": 30.5, "mean_absolute_difference_in_changes_between_members_as_percent_of_their_mean_size": 24.1}, "LC-ωPBE-D3(BJ) against ωB97M-V": {"on_each_member's_sign": {"agree": 2, "disagree": 0}, "on_each_pair's_order": {"agree": 1, "disagree": 0}, "mean_difference": -0.6, "mean_absolute_difference_as_percent_of_the_mean_size": 15.6, "mean_absolute_difference_in_changes_between_members_as_percent_of_their_mean_size": 75.9}}}, {"quantity": "the product's shortest bond from the centre to that ligand, in Å", "methods_and_checks": ["B3LYP-D4 in C-PCM water, with no outer waters. Each species' form was chosen by ωB97M-V, allowing for outer waters, and so needn't be its lowest without them, or in another method."], "members": [{"member": "n = 1", "note": "In [Zr(C₅H₇O₂)(OH)(H₂O)₄]²⁺.", "B3LYP-D4": 2.117}, {"member": "n = 2", "note": "In [Zr(C₅H₇O₂)₂(H₂O)₄]²⁺.", "B3LYP-D4": 2.122}]}]}